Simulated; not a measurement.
{"formula": "CsCdP3O9", "space_group": "Pnma", "property": "point defect", "of": {"defect": "O vacancy", "site": ["O", "4c", 0.3553, 0.25, 0.5681]}, "method": {"name": "r²SCAN supercell at one k-point, searched from several starting structures in PBEsol, corrected for its size, and set against HSE06's band edges", "program": "VASP 6.6.1, with our DFT code for the band edges and the permittivity, and pydefect 0.10.1 for the correction", "known_error": "Seven anion vacancies' levels were 0.6 eV from measured ones on average; formation energies were 0.5 eV off for Schottky and Frenkel pairs, nearly all in halides, and a like calculation of neutral oxygen vacancies was 0.8 eV off."}, "notes": ["The remaining notes are on the crystal's structure and ground state.", "The gap in r²SCAN is typically 20 to 30% too narrow, by our tests."], "caution": "Some of these results are doubtful; see the notes after them.", "values": {"host_band_gap_eV": 6.42, "stable_charges": [2, 0], "further_charges_may_be_stable": true, "transition_levels": [{"charges": "+2/0", "above_valence_band_eV": 2.09, "below_conduction_band_eV": 4.33}], "formation_energy_with_fermi_level_at_valence_band_top_eV": {"+2": -3.11, "+1": -0.99, "0": 1.07}, "formation_energy_with_fermi_level_in_mid_gap_eV": 1.07, "growth_for_these_energies": {"favours_the_defect": "most", "chemical_potentials_from_elements_at_0_K_eV": {"O": -3.2}, "in_equilibrium_with": ["solid CsPO₃ from the Materials Project", "solid CdP₂ from the Materials Project"]}, "opposite_growth": {"chemical_potentials_from_elements_at_0_K_eV": {"O": -1.1}, "in_equilibrium_with": ["O₂ gas at 1000 K and 1 bar"], "adds_to_formation_energy_eV": 2.1}}, "structure": {"cell": {"a": 9.622, "b": 7.533, "c": 12.69}, "sites": [["Cs", "4c", 0.1141, 0.25, 0.0838], ["Cd", "4c", 0.4857, 0.25, 0.7212], ["P", "4c", 0.2042, 0.25, 0.5412], ["P", "8d", 0.2479, 0.0517, 0.3506], ["O", "4c", 0.0966, 0.25, 0.6237], ["O", "4c", 0.293, 0.25, 0.3159], ["O", "4c", 0.3553, 0.25, 0.5681], ["O", "8d", 0.121, 0.049, 0.8679], ["O", "8d", 0.1431, 0.5143, 0.2744], ["O", "8d", 0.1735, 0.0852, 0.4624]], "relaxed_in": "r²SCAN", "starting_structure": "a measured one from the Crystallography Open Database"}, "ground_state": {"method": "r²SCAN", "program": "our DFT code", "energy_above_hull_meV_per_atom": 0, "magnetic_order": "none"}, "notes_on_the_results": {"notes": ["Charges from +2 to 0 were calculated, in a supercell of 112 atoms whose images lie 12.2 Å apart. There, at one mean-value k-point, away from Γ, VASP relaxed about 14 defect structures with PBEsol, and then, with r²SCAN, the best at each charge that the defect held. A relaxation stops, often at its first step in the second functional, once it is predicted to gain under 4 meV more in the first or 8 meV in the second, and that gain is counted. One that runs out of steps may have up to 50 meV left. The size correction (after Kumagai and Oba) uses a static permittivity of 5.2 to 6.8 by axis. Of three sites it is on the one that is lowest at a charge of +2, by 0.28 and 0.98 eV in PBEsol. Its other charges were started only there, and on another site its levels may differ. Of the six sites that O has, only three were calculated.", "Aligned by the mean electrostatic potential, HSE06's valence-band top lies 0.84 eV below r²SCAN's, and its conduction-band bottom 0.32 eV above r²SCAN's, whose gap is 5.26 eV with the supercell's settings. Unless it is said below, a deep level stays put while those edges move, so its depth changes by that edge's shift.", "The level (+2/0) takes more than one electron at once, but there the charge +1 lies 0.02 eV higher, so near that a negative U isn't shown.", "At a charge of +2, one O atom nearby moves 2.3 Å, to lie between two empty sites, and then has 1 P at 1.46 Å, while 2 other O atoms move 1.2 to 1.9 Å. At a charge of 0, its nearest P (at first 1.49 Å away) moves about 0.25 Å inwards.", "At a charge of +2 the defect can capture an electron from the conduction-band bottom, which frees 4.31 eV. Its luminescence isn't settled, since the defect has no clear centre, which the size correction needs for a change of charge with the atoms held, so these numbers are only for information. The atoms then move, and give 3.49 eV to phonons, so the emission peaks at 0.82 eV. Of that relaxation, 0.40 eV is the correction for the cell's size, mostly for the ions' polarisation beyond it. The motion and its forces are only those within the cell. By the forces that set off that motion, the phonons' mean energy is 16 meV, and so the Huang–Rhys factor is 221. That makes the band 0.55 eV wide at half its height in the cold, and 1.02 eV at 300 K. The two states' parabolas cross 0.05 eV up, which is the classical barrier to capture without light. Any error in HSE06's gap passes into these energies. This capture is at the level (+2/+1), 2.12 eV above the valence-band top and 4.31 eV below the conduction-band bottom. That isn't among the levels above, since the state at a charge of +1 misses being stable by 0.02 eV where it comes nearest. In that state, with one unpaired electron and 66% of the atoms' spin on one P and one O, one P atom nearby moves 1.1 Å away from the site, and then has 3 O at 1.46 to 1.60 Å. The atoms' path between the two charges isn't known, so the phonons' energy, the Huang–Rhys factor and the barrier can't be trusted. By these energies so much of what the capture frees goes to phonons that it would hardly give light, so its peak and width are only for information. The electron is taken from its band's edge, though by this method it first traps itself in this crystal, by 0.84 eV, which would lower the zero-phonon line by as much. In our tests in GaN, this method's emission peaks were 0.15 to 0.9 eV too low.", "At a charge of +2, +1 and 0 at least one starting structure didn't settle, or rearranged the whole cell, and is left out. No run was made at a negative charge, since the search stops where PBEsol shows no level of the defect's own for more electrons, so such a state isn't ruled out.", "Where this defect's charge is +2, an atom has left its site, or a carrier lies some way off, so the defect has no clear centre. The size correction's point charge is then put at whichever of several places, among the defect's parts, makes the correction largest. One point charge describes so extended a defect only roughly, so that energy and its levels are less sure.", "O₂ is taken as no richer than at 1000 K and 1 bar, and all else is at 0 K. With the Fermi level less than 1.55 eV above the valence-band top its energy is below zero, so it would form until it had pushed the Fermi level back.", "Only the nearest neighbours are listed, so longer bonds may be left out. HSE06 often makes so wide a gap too narrow, by a few tenths of an eV or, in the widest, by over 2 eV, so levels may lie further from one edge or both than is given, and one just inside the true gap may be missed. The edges' error also passes into the formation energies of charged states, and of those with a shallow or localised carrier.", "At +2 the search also started with the cation that has lost its O bonded to another anion nearby. The sites were compared without such starts, which only the reported one had. Where that left a charge with several likely forms, r²SCAN relaxed each, and chose among them. A lower form that none of the starts leads to isn't ruled out."]}, "run_times": {"this_property": ["Our DFT code, r²SCAN single point (56 atoms, 12 k-points): 29 s on 4 vCPUs (AMD EPYC).", "Our DFT code, HSE06 single point with band energies (56 atoms, 8 k-points, bands at 1 k-point): 3.2 min on 32 vCPUs (AMD EPYC).", "Our DFT code, r²SCAN single point with band energies (56 atoms, 24 k-points, bands at 4 k-points): 18 s on 16 vCPUs (AMD EPYC).", "Our DFT code, r²SCAN DFPT Γ-point phonons, permittivity and Born charges with their ground state (56 atoms, 12 k-points, further k-points of its own for the field's response): 4.2 min on 16 vCPUs (AMD EPYC).", "pydefect, finite-size charge corrections, 18 runs: 2 to 5 s each on 4 vCPUs, summing to 62 s.", "Its runs, timed or not, include those on the perfect crystal, and any on an element, but not those behind its hull of competing phases."]}}